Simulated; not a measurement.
{"formula": "Ag3In(PO4)2", "space_group": "C2/m", "property": "Raman spectrum", "method": {"name": "harmonic modes at Γ, from force constants, Born charges and Raman tensors by perturbation theory in r²SCAN, with Placzek's formula for a powder's areas at 532 nm and 300 K, off resonance", "program": "The DFT code, with our own scripts for the modes, their symmetries and their areas", "known_error": "In our tests on 40 insulators, half of 110 measured Raman lines were met within 1.4%, and nine in ten within 7%; none of those crystals had an imaginary mode at Γ."}, "notes": ["Strongest means of largest area. Widths aren't calculated, and a narrow line may stand taller.", "A mode whose frequency is imaginary or zero has no Raman strength.", "Only a few kinds of bond are examined in naming a mode's motion, so it may also stretch others.", "A negative frequency is an imaginary one.", "Wavevectors q are in the reciprocal axes of the conventional cell.", "The remaining notes are on the crystal's structure and ground state.", "r²SCAN puts Cu's and Ag's filled d levels too high, so such a compound's gap is typically 0.8 to 1.5 eV too narrow, and can close."], "caution": "Some of these results are doubtful; see the notes after them.", "structure": {"cell": {"a": 8.731, "b": 5.52, "c": 7.36, "beta": 94.56}, "sites": [["Ag", "2a", 0, 0, 0], ["Ag", "4i", 0.338, 0, 0.83], ["In", "2c", 0, 0, 0.5], ["P", "4i", 0.3385, 0, 0.2926], ["O", "4i", 0.2383, 0, 0.4528], ["O", "4i", 0.2415, 0, 0.1089], ["O", "8j", 0.0545, 0.274, 0.7032]], "relaxed_in": "r²SCAN", "starting_structure": "a calculated one from the Materials Project"}, "values": {"lines_allowed_by_symmetry": 18, "strongest_line_cm-1": null, "strongest_line_percent_of_area": null, "strongest_line_efficiency_1e-9_per_cm_per_sr": null, "total_efficiency_1e-9_per_cm_per_sr": null, "lines": [{"frequency_cm-1": -57, "symmetry": "Bg", "area_percent_of_strongest": null, "kinetic_energy_and_motion": "O 98%; turns PO₄ groups"}, {"frequency_cm-1": 33, "symmetry": "Ag", "area_percent_of_strongest": null, "kinetic_energy_and_motion": "Ag 99%"}, {"frequency_cm-1": 52, "symmetry": "Bg", "area_percent_of_strongest": null, "kinetic_energy_and_motion": "Ag 99%"}, {"frequency_cm-1": 92, "symmetry": "Ag", "area_percent_of_strongest": null, "kinetic_energy_and_motion": "Ag 78%, O 16%"}, {"frequency_cm-1": 180, "symmetry": "Bg", "area_percent_of_strongest": null, "kinetic_energy_and_motion": "O 73%, P 27%; shifts PO₄ groups"}, {"frequency_cm-1": 189, "symmetry": "Ag", "area_percent_of_strongest": null, "kinetic_energy_and_motion": "O 59%, P 22%, Ag 20%; shifts PO₄ groups"}, {"frequency_cm-1": 214, "symmetry": "Ag", "area_percent_of_strongest": null, "kinetic_energy_and_motion": "O 71%, P 27%; shifts PO₄ groups"}, {"frequency_cm-1": 242, "symmetry": "Bg", "area_percent_of_strongest": null, "kinetic_energy_and_motion": "O 100%; turns PO₄ groups"}, {"frequency_cm-1": 331, "symmetry": "Ag", "area_percent_of_strongest": null, "kinetic_energy_and_motion": "O 88%; turns PO₄ groups"}, {"frequency_cm-1": 426, "symmetry": "Bg", "area_percent_of_strongest": null, "kinetic_energy_and_motion": "O 98%; bends PO₄ groups"}, {"frequency_cm-1": 427, "symmetry": "Ag", "area_percent_of_strongest": null, "kinetic_energy_and_motion": "O 98%; bends PO₄ groups"}, {"frequency_cm-1": 513, "symmetry": "Bg", "area_percent_of_strongest": null, "kinetic_energy_and_motion": "O 70%, P 30%; bends PO₄ groups"}, {"frequency_cm-1": 542, "symmetry": "Ag", "area_percent_of_strongest": null, "kinetic_energy_and_motion": "O 73%, P 27%; bends PO₄ groups"}, {"frequency_cm-1": 602, "symmetry": "Ag", "area_percent_of_strongest": null, "kinetic_energy_and_motion": "O 80%, P 20%; bends PO₄ groups"}, {"frequency_cm-1": 930, "symmetry": "Bg", "area_percent_of_strongest": null, "kinetic_energy_and_motion": "O 60%, P 40%; stretches P–O antisymmetrically"}, {"frequency_cm-1": 961, "symmetry": "Ag", "area_percent_of_strongest": null, "kinetic_energy_and_motion": "O 92%; stretches P–O"}, {"frequency_cm-1": 1004, "symmetry": "Ag", "area_percent_of_strongest": null, "kinetic_energy_and_motion": "O 65%, P 35%; stretches P–O antisymmetrically"}, {"frequency_cm-1": 1086, "symmetry": "Ag", "area_percent_of_strongest": null, "kinetic_energy_and_motion": "O 60%, P 40%; stretches P–O antisymmetrically"}], "optical_modes_by_where_symmetry_allows_them": {"Raman": "11Ag + 7Bg", "infrared": "8Au + 13Bu"}, "mean_electronic_permittivity": 3.62}, "ground_state": {"method": "r²SCAN", "program": "dft", "energy_above_hull_meV_per_atom": 5, "magnetic_order": "none"}, "notes_on_the_results": {"notes": ["Its lines under 50 cm⁻¹ aren't counted among the strongest, in the shares or in the efficiencies. They lie close to the laser's own line, and their areas go nearly as the inverse square of an unsure frequency. As calculated, and in percent of the strongest line above 50 cm⁻¹, the area is 55 at 33 cm⁻¹.", "By the unsettled areas, the line of largest area above 50 cm⁻¹, at 331 cm⁻¹ and of symmetry Ag, has an efficiency of 58.9 × 10⁻⁹ per cm and steradian, and 23% of the area of all the lines above 50 cm⁻¹. Together, they have 252 × 10⁻⁹ per cm and steradian.", "The line at 961 cm⁻¹ is 91% as strong as the strongest, so a small error could make them change places.", "No strongest line or area counts as a value, since the structure is unstable as calculated.", "In the vibration at 331 cm⁻¹, with the largest move of an atom taken as 0.1 Å, the first-order changes of length include +0.05 to +0.08 Å for In–O (2.14 to 2.15 Å long) and −0.05 to +0.03 Å for Ag–O (2.20 to 2.51 Å long, and changing most at 2.20).", "For the three strongest lines above 50 cm⁻¹ by the unsettled areas, the sites with at least 15% of the kinetic energy are: O3 (55%) and O1 (24%) in the Ag line at 331 cm⁻¹; O3 (75%) in the Ag line at 961 cm⁻¹; O2 (42%), P (35%) and O1 (19%) in the Ag line at 1004 cm⁻¹. An element's sites are numbered in the structure's order.", "With a least direct gap of only 2.06 eV in r²SCAN, the Raman strengths are rough, and in our test a gap of 1.2 eV gave ZnO the wrong strongest line. They grow fast as a gap narrows, so any error in the gap shows in them, and a laser of 2.33 eV that is near the real gap, or above it, gives other strengths, by resonance.", "An imaginary frequency means that in r²SCAN the crystal would distort along that vibration. Moving the atoms along the vibration at 57i cm⁻¹ would lower the space group to P-1.", "An imaginary mode, Au at 23i cm⁻¹, isn't Raman-active, and so isn't among the lines.", "Its harmonic spectrum, by frozen waves, has a mode of 74i cm⁻¹ at q = (1/2, 0, 1/4), so the crystal may distort at 0 K, and all of this is for the undistorted structure."]}, "run_times": {"this_property": ["r²SCAN DFPT Γ-point phonons, permittivity and Born charges with their ground state (14 atoms, 84 k-points, further k-points of its own for the field's response): 1.8 min on 4 vCPUs (AMD EPYC).", "r²SCAN DFPT Raman tensors and χ⁽²⁾ with their ground state (14 atoms, 75 k-points, 144-point k-mesh for the density and further k-points of its own for the field's response): 7 s on one H100 GPU.", "Together these used 7.1 vCPU-minutes and 7 s of an H100."]}}